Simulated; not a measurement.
{"formula": "MnNi6Ir2", "space_group": "P-1", "property": "plasma frequency and Fermi velocity", "method": {"name": "r²SCAN", "program": "The DFT code and BoltzTraP2 26.3.1", "known_error": "In our tests on 28 metals, its plasma frequencies missed the measured ones by 13% in the median and were mostly too high, most of all in the magnets Fe and FeSn, at 1.7 and 2.6 times the measured."}, "notes": ["BoltzTraP2 interpolated the bands from 7889 irreducible k-points. The sums over the Fermi surface are at 300 K, without spin–orbit coupling. The plasma frequency is Drude's, unscreened. All electrons are taken to have one mean free path λ, which isn't calculated. Correlations that make electrons heavier are left out.", "These are the figures of the magnetic order that is given, and can change much with that order.", "The remaining notes are on the crystal's structure and ground state.", "r²SCAN can give a metal moments that are too large, or that the real one lacks, and can choose the wrong order."], "caution": "The crystal's structure or ground state is in some doubt; see the notes after the results.", "values": {"plasma_frequency_eV": 3.39, "rms_fermi_velocity_1e5_m_per_s": 2.28, "resistivity_times_mean_free_path_1e-16_ohm_m2": 12.0, "lowest_plasma_frequency_eV": 2.75, "highest_plasma_frequency_eV": 4.02, "resistivity_times_mean_free_path_along_best_axis_1e-16_ohm_m2": 9.92, "resistivity_times_mean_free_path_along_worst_axis_1e-16_ohm_m2": 14.9, "spin_polarisation_of_current_percent": 34}, "structure": {"cell": {"a": 4.408, "b": 4.468, "c": 5.694, "alpha": 74.99, "beta": 82.88, "gamma": 80.4}, "sites": [["Mn", "1a", 0, 0, 0], ["Ni", "2i", 0.1124, 0.5545, 0.7639], ["Ni", "2i", 0.2227, 0.1131, 0.5506], ["Ni", "2i", 0.3287, 0.6649, 0.341], ["Ir", "2i", 0.4434, 0.2278, 0.1136]], "relaxed_in": "r²SCAN", "starting_structure": "a calculated one from the Alexandria database"}, "ground_state": {"method": "r²SCAN", "program": "dft", "energy_above_hull_meV_per_atom": 51, "magnetic_order": "ferromagnetic"}, "notes_on_the_results": {"notes": ["The plasma frequency is 4.02 eV at 19° from [01−1], 3.27 at 15° from the normal to the bc plane and 2.75 at 15° from b, with a root mean square of 3.39.", "The resistivity times λ is 9.92 × 10⁻¹⁶ Ω m² at 10° from [1−11], 12.3 at 25° from a and 14.9 at 20° from [011], with a harmonic mean of 12.0.", "The mean plasma frequency is 2.77 eV for the majority spin and 1.95 eV for the minority spin, which add in squares. In these sums the two spins have 0.29 and 0.70 states per eV and atom, with root-mean-square velocities of 3.45 and 1.56 × 10⁵ m/s. With one relaxation time, the current's spin polarisation is 34%, in favour of the majority spin.", "The remaining notes are on the crystal's structure and ground state.", "A non-collinear magnetic order, of which none was calculated, is likely to be lower."]}, "run_times": {"this_property": ["r²SCAN single point with band energies, 33 runs (9 atoms, 880 k-points, spin-polarised): from 45 s (bands at 416 k-points) to 75 s (bands at 415 k-points) on 16 vCPUs (AMD EPYC), summing to 32 min.", "BoltzTraP2, band interpolation and Boltzmann transport, 3 runs (9 atoms, 18 bands): from 10 s (380 irreducible k-points) to 60 s (2,914 irreducible k-points) on 4 vCPUs (AMD EPYC), summing to 84 s.", "BoltzTraP2, band interpolation and Boltzmann transport (9 atoms, 18 bands, 7,889 irreducible k-points): 3.3 min on 32 vCPUs (AMD EPYC).", "Together these used 10 vCPU-hours."]}}